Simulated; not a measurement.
{"reaction": "WCl5(OiPr) → WCl5 + OiPr", "what": "Loss of OiPr from pentachloro(isopropoxo)tungsten as a radical, in the gas", "ligands": {"OiPr": "isopropoxo"}, "about": "Each species is calculated as one uncharged molecule in vacuum, in its lowest form found, whatever its form in a real solid, liquid or vapour. Molecules are chosen to fill series, and some have never been made.", "series": ["Loss of X from WCl5X as a radical, in the gas", "Loss of OiPr from W(OiPr)Z5 as a radical, in the gas", "Loss of OiPr from W(OiPr)ₙCl₆₋ₙ as a radical, in the gas"], "method": {"program": "The DFT code, in Gaussian basis sets, with all electrons and scalar relativity (X2C).", "structures": "Shapes, conformers and spins were searched with the learned potential OrbMol-v2. The lowest few of each spin were then relaxed in PBE0-D3(BJ), which also gave the harmonic vibrations. That used x2c-TZVPPall on C and H, and the energies' basis on other atoms.", "energies": "Single points on those structures, each with a search for lower electronic states, in x2c-TZVPPall (quadruple zeta from K on) with added diffuse functions, and with no counterpoise correction. Open shells are unrestricted, and so is a singlet where that lowers it. Each species has the spin that is lowest in ωB97M-V, which is the main method. ωB97M(2) is a double hybrid. Its second-order term can fail badly for a partly filled d shell, above all in the first row.", "CCSD(T)": "On restricted Hartree–Fock orbitals, in x2c-TZVPPall, plus MP2's change on going to x2c-QZVPPall with added diffuse functions. Hf to Hg instead have cc-pwCVTZ-PP and cc-pwCVQZ-PP, with core potentials. The valence is correlated, with any shells just under it, and the rest is frozen. It isn't extrapolated to a complete basis.", "thermal_terms": "An ideal gas at 1 bar, of rigid rotors with PBE0-D3(BJ)'s unscaled harmonic vibrations. The entropy of modes under about 100 cm⁻¹ is damped by Grimme's formula. Only one conformer counts, so entropies and free energies of floppy molecules are rough. All the methods share these terms, and the spin–orbit shift.", "charges_and_bond_orders": "Intrinsic charges and spin populations come from the DFT code's own form of intrinsic atomic orbitals, and bond orders are Wiberg–Mayer indices in similar orbitals.", "spin_orbit_coupling": "Its shift is that of self-consistent two-component PBE0, in a triple-zeta basis with spin–orbit core potentials on heavy atoms. A light degenerate radical has its first-order lowering instead, and a free F, Cl or Br atom has its hydride's shift plus that lowering (an atom's from the DFT code's built-in PBE atom)."}, "check_against_measurements": "This reaction counts as unchecked, as the check had too few cases like it. On 30 measured transition metals' bond enthalpies (nearly all to F, Cl or methyl, and none of them to Zr or Hf), ωB97M-V is off by a mean of 18 kJ/mol (4.8%), and passes the marks that were set beforehand.", "check_of_the_search": "Of 139 random reactions that were searched again, with 2.5 times the effort and other random starts, 0 of 263 species and 2 of 32 saddles came out over 4 kJ/mol lower. The largest fall in a barrier was 41 kJ/mol (13%). The reaction enthalpies moved by a mean of 0.1 kJ/mol (0.04%). That leaves out 1 whose repeat hadn't ended.", "doubts": ["WCl5 has a degenerate ground state, whose spin–orbit lowering (about 13 kJ/mol to first order) is treated only roughly, and may be missed in part or wholly. Every method shares that error.", "Some of these results are doubtful; see the notes after them."], "products_less_reactants": {"enthalpy_at_298_K_kJ_per_mol": {"ωB97M-V": 258.4, "PBE0-D3(BJ)": 271.0, "r²SCAN-D4": 291.8, "ωB97M(2)": 294.3, "CCSD(T)": 292.6}, "agreement": "The 5 values agree on its sign. They span 36 kJ/mol, or 14% of ωB97M-V's.", "its_parts_kJ_per_mol": {"ωB97M-V electronic energy": 279.0, "spin–orbit shift": -9.6, "PBE0-D3(BJ) zero-point energy": -11.6, "heating to 298 K": 0.7}, "PBE0-D3(BJ)_entropy_at_298_K_J_per_mol_K": 179, "ωB97M-V_Gibbs_energy_at_1_bar_kJ_per_mol": {"298 K": 205, "500 K": 168, "700 K": 130}, "D3(BJ)_dispersion's_part_of_PBE0's_value_kJ_per_mol": 21.4}, "the_broken_bond_in_PBE0-D3(BJ)": {"ligand": "OiPr", "distances_Å": {"W–O": 1.801}, "bond_order": 1.18, "relaxed_force_constant_N_per_m": 503, "ligand's_intrinsic_charge_e": -0.04, "ligand's_Bader_charge_e": -0.31, "electronic_energy_to_part_the_unrelaxed_fragments_kJ_per_mol": 408, "their_relaxation_afterwards_kJ_per_mol": {"the rest": -108, "the ligand": -8}}, "ceilings_on_the_rate": {"method": "A rough ceiling, as no path was searched: the equilibrium constant, times the rate at which the two products would rejoin if every collision of hard spheres 5 Å across did so, and at most kT/h. A barrier to rejoining, a change of spin or the need to line up makes the real rate lower, perhaps by powers of ten. It's the forward rate alone, in the high-pressure limit, so a small molecule at a reactor's pressure can be far slower, and a surface far faster. The rates aren't checked against measurements, and an error of 10 kJ/mol changes one 8-fold at 300 °C. The methods share their entropies, whose error can be tenfold too, and isn't in the spread.", "200 °C": {"log10_of_the_rate_per_s": {"ωB97M-V": -9.3, "PBE0-D3(BJ)": -10.7, "r²SCAN-D4": -13.0, "ωB97M(2)": -13.3, "CCSD(T)": -13.1}, "spread_across_methods_in_powers_of_ten": 4.0, "in_ωB97M-V": {"set_by": "the products' parting", "ΔH_kJ_per_mol": 257, "log10_of_the_prefactor_of_exp(−ΔH/RT)_per_s": 19.0}}, "300 °C": {"log10_of_the_rate_per_s": {"ωB97M-V": -4.3, "PBE0-D3(BJ)": -5.5, "r²SCAN-D4": -7.4, "ωB97M(2)": -7.6, "CCSD(T)": -7.5}, "spread_across_methods_in_powers_of_ten": 3.3, "in_ωB97M-V": {"set_by": "the products' parting", "ΔH_kJ_per_mol": 256, "log10_of_the_prefactor_of_exp(−ΔH/RT)_per_s": 19.0}}, "400 °C": {"log10_of_the_rate_per_s": {"ωB97M-V": -0.9, "PBE0-D3(BJ)": -1.8, "r²SCAN-D4": -3.4, "ωB97M(2)": -3.6, "CCSD(T)": -3.5}, "spread_across_methods_in_powers_of_ten": 2.8, "in_ωB97M-V": {"set_by": "the products' parting", "ΔH_kJ_per_mol": 255, "log10_of_the_prefactor_of_exp(−ΔH/RT)_per_s": 18.9}}}, "species": [{"species": "WCl5(OiPr)", "name": "pentachloro(isopropoxo)tungsten", "formula": "C3H7Cl5OW", "spin": "singlet", "starts_relaxed": {"by the learned potential": 32, "by DFT, until clearly higher": 3}, "in_PBE0-D3(BJ)": {"bonds_to_the_centre": [{"ligand": "Cl", "count": 3, "distances_Å": {"W–Cl": 2.296}, "bond_order": 0.9, "relaxed_force_constant_N_per_m": 223, "ligand's_intrinsic_charge_e": -0.29}, {"ligand": "Cl", "count": 1, "distances_Å": {"W–Cl": 2.31}, "bond_order": 0.85, "relaxed_force_constant_N_per_m": 183, "ligand's_intrinsic_charge_e": -0.3}, {"ligand": "Cl", "count": 1, "distances_Å": {"W–Cl": 2.327}, "bond_order": 0.82, "relaxed_force_constant_N_per_m": 188, "ligand's_intrinsic_charge_e": -0.31}, {"ligand": "OiPr", "count": 1, "distances_Å": {"W–O": 1.801}, "bond_order": 1.18, "relaxed_force_constant_N_per_m": 503, "ligand's_intrinsic_charge_e": -0.04}], "angles_degrees": {"Cl–W–Cl": [87, 88, 89, 91, 93, 177, 180], "Cl–W–O": [85, 90, 92, 95, 172]}, "centre's_charge_e": {"intrinsic": 1.48, "Bader": 2.74}, "dipole_moment_D": 4.92, "highest_filled_level_eV": -8.62, "orbital_gap_eV": 3.96, "zero_point_energy_kJ_per_mol": 276.6, "entropy_at_298_K_J_per_mol_K": 528, "strongest_harmonic_infrared_bands_[cm⁻¹,km/mol]": [[363, 313], [399, 51], [614, 47], [1037, 330], [1132, 174]], "atoms_Å": "W 0.000 0.000 0.000; Cl -1.937 -0.475 -1.138; Cl 0.570 -2.231 -0.193; Cl 0.956 0.451 -2.072; Cl -0.681 2.187 0.196; Cl -0.954 -0.446 2.030; C 3.758 -0.358 1.441; C 3.025 0.598 0.528; C 3.299 2.058 0.805; O 1.631 0.368 0.669; H 3.531 -0.140 2.485; H 3.480 -1.389 1.225; H 4.832 -0.248 1.288; H 3.237 0.368 -0.524; H 2.718 2.694 0.137; H 3.051 2.308 1.837; H 4.358 2.260 0.642"}}, {"species": "WCl5", "name": "tungsten pentachloride", "formula": "Cl5W", "spin": "doublet", "⟨S²⟩_in_ωB97M-V": 0.755, "starts_relaxed": {"by the learned potential": 16, "by DFT, until clearly higher": 6}, "in_PBE0-D3(BJ)": {"bonds_to_the_centre": [{"ligand": "Cl", "count": 2, "distances_Å": {"W–Cl": 2.3}, "bond_order": 0.88, "relaxed_force_constant_N_per_m": 226, "ligand's_intrinsic_charge_e": -0.32}, {"ligand": "Cl", "count": 2, "distances_Å": {"W–Cl": 2.233}, "bond_order": 1.04, "relaxed_force_constant_N_per_m": 250, "ligand's_intrinsic_charge_e": -0.21}, {"ligand": "Cl", "count": 1, "distances_Å": {"W–Cl": 2.219}, "bond_order": 1.07, "relaxed_force_constant_N_per_m": 264, "ligand's_intrinsic_charge_e": -0.18}], "angles_degrees": {"Cl–W–Cl": [89, 91, 116, 122, 177]}, "centre's_charge_e": {"intrinsic": 1.24, "Bader": 2.3}, "centre's_intrinsic_spin_population": 0.86, "dipole_moment_D": 0.67, "highest_filled_level_eV": -6.97, "orbital_gap_eV": 2.32, "zero_point_energy_kJ_per_mol": 17.0, "entropy_at_298_K_J_per_mol_K": 407, "strongest_harmonic_infrared_bands_[cm⁻¹,km/mol]": [[120, 22], [369, 156], [397, 149], [417, 9], [426, 81]], "atoms_Å": "W 0.000 0.000 0.000; Cl 0.737 0.326 -2.154; Cl -2.106 0.159 -0.725; Cl -0.787 -0.233 2.148; Cl 1.057 -1.947 0.122; Cl 0.979 1.917 0.596"}}, {"species": "OiPr", "name": "isopropoxyl radical", "formula": "C3H7O", "smiles": "CC(C)[O]", "spin": "doublet", "⟨S²⟩_in_ωB97M-V": 0.754}], "notes_on_the_results": {"doubts": ["ωB97M-V's reaction energy is 34 kJ/mol below CCSD(T)'s 313 (both electronic), so the main value is unsure."]}, "run_times": ["search over shapes, conformers and spins, with the learned potential OrbMol-v2, 3 runs (6 to 17 atoms): 14 to 98 s each on 4 vCPUs (AMD EPYC).", "PBE0-D3(BJ) relaxations and vibrations, in the DFT code (17 atoms): 1,033 s on 8 vCPUs (AMD EPYC).", "single points in four functionals, with PBE0's charges and bond orders, in the DFT code (17 atoms): 243 s on 8 vCPUs (AMD EPYC).", "PBE0-D3(BJ) relaxations and vibrations, in the DFT code, 2 runs (6 to 11 atoms): 35 to 1,772 s each on 4 vCPUs (AMD EPYC).", "single points in four functionals, with PBE0's charges and bond orders, in the DFT code, 2 runs (6 to 11 atoms): 49 to 186 s each on 4 vCPUs (AMD EPYC).", "PBE0 single points without and with spin–orbit coupling, in the DFT code (17 atoms): 40 s on 8 vCPUs (AMD EPYC).", "CCSD(T) in a triple-zeta basis, and MP2 in a quadruple-zeta one, in the DFT code (17 atoms): 29 s on one H200.", "PBE0 single points without and with spin–orbit coupling, in the DFT code, 2 runs (6 to 11 atoms): 33 to 89 s each on 4 vCPUs (AMD EPYC).", "CCSD(T) in a triple-zeta basis, and MP2 in a quadruple-zeta one, in the DFT code (6 atoms): 639 s on 16 vCPUs (AMD EPYC).", "CCSD(T) in a triple-zeta basis, and MP2 in a quadruple-zeta one, in the DFT code (11 atoms): 95 s on 8 vCPUs (AMD EPYC).", "PBE0-D3(BJ) single points of the two unrelaxed fragments, in the DFT code (6 atoms): 40 s on 8 vCPUs (AMD EPYC)."]}